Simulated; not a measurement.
{"formula": "Lu2SiO5", "space_group": "P2_1/c", "property": "vacancy", "of": {"defect": "O vacancy", "site": ["O", "4e", 0.3565, 0.0632, 0.6842], "charge": 0}, "method": {"name": "r²SCAN supercell, relaxed in a fixed cell", "program": "dft", "known_error": "In 25 pure metals the vacancy's energy was 0.3 eV from the measured one on average and up to 1.1 eV off, and O's in twelve oxides 0.8 eV and up to 1.9; no alloy or metallic compound was checked, and of magnetic compounds only two oxides, whose O vacancies were 0.3 and 0.9 eV too high."}, "notes": ["It is in a supercell of 128 atoms that repeats every 12.1 Å.", "In the compound the chemical potential of O is at most its element's, and wherever it is lower, the vacancy costs less by as much.", "Only the neutral defect was calculated, though in a crystal with a gap a charged one may cost less.", "An element's sites are numbered in the order in which the structure lists them.", "The remaining notes are on the crystal's structure and ground state.", "A real form can lie above another if it is made at high pressure or temperature. DFT can also misrank two forms, as r²SCAN puts rutile above anatase, and hcp Co above bcc.", "The gap in r²SCAN is typically 20 to 30% too narrow, by our tests."], "caution": "The crystal's structure or ground state is in some doubt; see the notes after the results.", "values": {"formation_energy_with_its_atom_put_in_its_element_eV": 6.1, "the_same_with_no_atom_moved_eV": 6.47, "element_as": "O₂ molecules", "change_of_net_moment_muB": 0.0}, "structure": {"cell": {"a": 9.044, "b": 6.636, "c": 6.609, "beta": 101.55}, "sites": [["Lu", "4e", 0.0328, 0.1187, 0.2296], ["Lu", "4e", 0.3557, 0.141, 0.0082], ["Si", "4e", 0.2978, 0.5966, 0.0002], ["O", "4e", 0.1081, 0.1216, 0.925], ["O", "4e", 0.1152, 0.6455, 0.9769], ["O", "4e", 0.2884, 0.0599, 0.3023], ["O", "4e", 0.3565, 0.0632, 0.6842], ["O", "4e", 0.3993, 0.704, 0.5031]], "relaxed_in": "r²SCAN", "starting_structure": "a measured one from the Crystallography Open Database"}, "ground_state": {"method": "r²SCAN", "program": "dft", "energy_above_hull_meV_per_atom": 19, "magnetic_order": "none"}, "notes_on_the_results": {"notes": ["Of the sites that DFT relaxed, the cheapest is O4.", "Relaxing moves the nearest atom, Si, by 0.21 Å inwards.", "The crystal's gap in r²SCAN is 5.23 eV, and the vacancy leaves 2.0 electrons in it, about 1.9 eV above the valence band.", "A learned potential (PET-OMat) gave DFT its first guesses. It also pushed the atoms around this vacancy to look for other minima, and the lowest that it reached in that way led DFT to a higher form. Also relaxed: O5, 0.08 eV higher (its largest move is Si's 0.14 Å and its highest filled level lies about 1.8 eV above the valence band); O3, 0.25 eV higher (its largest move is Si's 0.26 Å and its highest filled level lies about 1.9 eV above the valence band); O2, 0.30 eV higher (its largest move is Si's 0.20 Å and its highest filled level lies about 1.7 eV above the valence band); O1, 1.21 eV higher; O4 from a pushed guess, 3.36 eV higher.", "The remaining notes are on the crystal's structure and ground state.", "The crystal lies 19 meV per atom above another structure of this formula, a measured one (COD 2300211) in space group C2/c."]}, "run_times": {"this_property": ["The learned potential PET-OMat, relaxations of a supercell with a vacancy (127 atoms, 5 defect positions): 4.5 min on 16 vCPUs (AMD EPYC).", "r²SCAN relaxation in a fixed cell, 7 runs (4 k-points): from 54 s (128 atoms, 5 steps) to 71 s (127 atoms, 7 steps) on 16 vCPUs (AMD EPYC), summing to 7.1 min.", "r²SCAN single point, 20 runs: from 13 s (32 atoms, 48 k-points) to 1.7 min (127 atoms, 4 k-points, spin-polarised) on 16 vCPUs, summing to 21 min.", "r²SCAN single point (32 atoms, 16 k-points): 26 s on 4 vCPUs (AMD EPYC).", "Together these used 8.8 vCPU-hours.", "Its runs, timed or not, include those on the perfect crystal, but not any shared ones behind its element's energy."]}}